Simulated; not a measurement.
{"formula": "VRhGa", "space_group": "P-62m", "property": "magnetic ordering temperature, exchange couplings and magnons", "method": {"name": "r²SCAN linear response, with a classical Monte Carlo", "program": "The DFT code and UppASD 6.0.2"}, "notes": ["The spins are turned slightly, with all the electrons free to relax, and the energy is mapped on E = −Σ J e·e over pairs of unit vectors, so a positive J favours parallel spins.", "The model leaves out anisotropy, which can hold a collinear order against a small gain.", "The Curie–Weiss temperature is much rougher than an ordering temperature, and can have the wrong sign where couplings compete.", "A coupling's neighbours are the number of such pairs that an atom of its first site has, on average.", "An element's sites are numbered as they come in the structure."], "caution": "Some of these results are doubtful; see the notes after them.", "structure": {"cell": {"a": 7.213, "c": 2.775}, "sites": [["V", "3f", 0.3615, 0, 0], ["Rh", "1a", 0, 0, 0], ["Rh", "2d", "1/3", "2/3", 0.5], ["Ga", "3g", 0.6983, 0, 0.5]], "relaxed_in": "r²SCAN", "starting_structure": "a calculated one from the Open Quantum Materials Database"}, "values": {"neel_temperature_K": null, "mean_field_temperature_K": null, "curie_weiss_temperature_K": -714, "model_keeps_the_order": false, "magnon_bandwidth_meV": null, "mean_spins_with_what_they_induce_μB": {"V": 0.79}, "chief_couplings": [{"pair": "V–V", "distance_Å": 2.77, "neighbours": 2, "spins": "opposed", "J_meV": -31.0}, {"pair": "V–V", "distance_Å": 4.0, "neighbours": 4, "spins": "parallel", "J_meV": -4.7}, {"pair": "V–V", "distance_Å": 4.52, "neighbours": 2, "spins": "parallel", "J_meV": -15.4}, {"pair": "V–V", "distance_Å": 4.87, "neighbours": 8, "spins": "opposed", "J_meV": -4.7}, {"pair": "V–V", "distance_Å": 5.3, "neighbours": 4, "spins": "opposed", "J_meV": -3.6}, {"pair": "V–V", "distance_Å": 5.55, "neighbours": 2, "spins": "parallel", "J_meV": 5.4}]}, "ground_state": {"method": "r²SCAN", "program": "dft", "energy_above_hull_meV_per_atom": 42, "magnetic_order": "antiferromagnetic"}, "notes_on_the_results": {"notes": ["The state that began with all its spins parallel has lost its moments, and lies 46 meV per spin above this order in r²SCAN, which is far less than parallel spins do in the model. So its spins don't follow the model, and none of these values can be relied on.", "In this calculation it is a metal. The moment on Rh1 (0.11 μB) counts as induced, and not as a spin. Induced moments are by Hirshfeld's partitioning.", "All of one atom's couplings add up to: V +77.5 meV. In such a sum each counts as positive where it favours this order. The model fades them out between 12 and 24 Å, and each sum is of the faded ones, though the chief couplings are given whole. In the model, parallel spins lie 131 meV per spin above this order, with the structure held.", "Cooled in UppASD, the model ends in a spiral or canted state, 7.4 meV per spin below this order. That gain is 16.1% of the cooled state's energy. In that state the V–V pairs at 4.52 Å that are parallel in this order have a mean cosine of −0.35, and the V–V pairs at 4.87 Å that are opposed in this order have a mean cosine of −0.40.", "In a classical Monte Carlo (UppASD) the cooled state orders at 142 K, against 358 K in mean field. Since that state isn't the collinear order that was calculated, neither of its temperatures is given as a value. Couplings from small turns may not hold so far from the calculated order, so they suggest only that turning some spins would lower it. Moments this small change their size as they turn, which the model leaves out, so the temperatures may be wrong by a factor of two or more.", "The response is on a k-mesh of 441 points, with a smearing of 0.1 eV.", "A metal's distant couplings converge slowly. In our test on 142 metals of up to 16 atoms, by the force theorem, a k-mesh 1.5 times as fine, with the couplings faded out by 36 Å, changed the mean-field temperature by a median 1%. It changed those stiffnesses and magnon speeds that we would give as values by a median 3%, and one in ten by over 14%, and it reversed the order's stability against small turns in 9 of the metals.", "The remaining notes are on the crystal's structure and ground state.", "Only some starts reach its moments, and DFT often gives such a metal moments that the real one lacks, so this one's may not be real."]}, "run_times": {"this_property": ["r²SCAN single point (18 atoms, 80 k-points, spin-polarised, light settings): 24 s on 4 vCPUs (Intel Xeon).", "r²SCAN single point with exchange couplings (18 atoms, 441 k-points, spin-polarised): 7.4 min on 16 vCPUs (Intel Xeon).", "UppASD, classical Heisenberg Monte Carlo temperature scan with the model's ground state (6 spins and 4,200 couplings per cell, supercells of some thousands of spins): 11 min on 4 vCPUs (AMD EPYC).", "Together these used 2.7 vCPU-hours."]}}